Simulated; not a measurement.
{"formula": "Y3CuO", "space_group": "Cmcm", "property": "phonon spectrum", "method": {"name": "harmonic phonons by finite displacements in r²SCAN", "program": "The DFT code for the forces and phonopy 4.13 for the interpolation, with our own scripts for the force constants and sums", "known_error": "Our tests against measurement had no spectrum whose electrons changed their state."}, "notes": ["Wavevectors q are in the reciprocal axes of the conventional cell. After ≡ comes the shortest equivalent one."], "caution": "Some of these results are doubtful; see the notes after them.", "structure": {"cell": {"a": 3.594, "b": 12.058, "c": 9.406}, "sites": [["Y", "4c", 0, 0.0663, 0.25], ["Y", "8f", 0, 0.3713, 0.0639], ["Cu", "4c", 0, 0.751, 0.25], ["O", "4a", 0, 0, 0]], "relaxed_in": "r²SCAN", "starting_structure": "a calculated one from the Alexandria database"}, "values": {"has_imaginary_modes": null, "highest_frequency_cm-1": null, "mean_frequency_cm-1": null, "zero_point_energy_meV_per_atom": null, "vibrational_entropy_J_per_K_mol_atoms": null, "isochoric_heat_capacity_J_per_K_mol_atoms": null}, "ground_state": {"method": "r²SCAN", "program": "dft", "energy_above_hull_meV_per_atom": 40, "magnetic_order": "ferromagnetic", "kind_of_order_is_decided_in_this_method": false}, "notes_on_the_results": {"notes": ["Those differ slightly, which adds to the error of any difference between the runs, and can by itself fail a check.", "The spectrum isn't settled, since shifts of the atoms by about 0.003 Å changed the energy or the moments by more than harmonic forces allow.", "So the following numbers, which the forces give all the same, don't count as values. They may be far off, and show neither that the crystal is stable nor that it would distort. They were found by frozen waves at 14 distinct wavevectors, interpolated by phonopy from a superlattice that is at least 14 Å across. The lowest mode is 25 cm⁻¹ at q = (0, 1/2, 0).", "At Γ the optical modes are at 59, 68, 85, 88, 97, 101, 118, 122, 125, 130, 135, 147, 148, 150, 161, 162, 162, 165, 189, 190, 197, 237, 272, 291, 294, 301 and 304 cm⁻¹. The whole spectrum's top is 311 cm⁻¹.", "On the zone's boundary, where a wave doubles the cell, the lowest mode at each point is 30 cm⁻¹ at q = (1, 0, 0) ≡ (0, 1, 0), 37 cm⁻¹ at q = (0, 0, 1/2), 71 cm⁻¹ at q = (1, 0, 1/2) ≡ (0, 1, 1/2), 73 cm⁻¹ at q = (1/2, 1/2, 1/2) and 75 cm⁻¹ at q = (1/2, 1/2, 0). The softest has 79% of its kinetic energy on Y and 18% on Cu, and moves the atoms mostly along c.", "The sums over the zone give a mean frequency of 162 cm⁻¹, a zero-point energy of 30.2 meV per atom, and at 298 K an entropy of 34.2 and a heat capacity of 23.5 J/(K·mol of atoms). The lowest gap in the spectrum runs from 218 to 237 cm⁻¹.", "The remaining notes are on the crystal's structure and ground state.", "The magnetic order is undecided, since the lowest states are too close to rank with confidence. DFT often gives a metal weak moments that the real one lacks, so this one's may not be real."]}, "run_times": {"this_property": ["r²SCAN single point, 96 runs (spin-polarised): from 22 s (10 atoms, 384 k-points) to 77 min (40 atoms, 96 k-points) on 16 vCPUs, summing to 38 h.", "r²SCAN single point, with its SCF unconverged, 8 runs (20 atoms, 192 k-points, spin-polarised): 12 to 56 min each on 16 vCPUs, summing to 3.5 h.", "r²SCAN single point, 4 runs (20 atoms, 192 k-points, spin-polarised): 31 to 84 min each on 32 vCPUs, summing to 3.9 h.", "r²SCAN single point (20 atoms, 192 k-points, spin-polarised): 10 min on 16 vCPUs (Intel Xeon).", "phonopy, phonon spectrum and thermal properties from given force constants (10 atoms): 1 s on 4 vCPUs (Intel Xeon).", "Together these used 792 vCPU-hours."]}}